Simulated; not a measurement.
{"formula": "Cs2Au3Sb4", "space_group": "Fmmm", "property": "electric field gradients and quadrupole couplings", "method": {"name": "r²SCAN+rVV10", "program": "dft", "known_error": "These runs use's own PAW data, which differ from the ground state's."}, "notes": ["The gradients are for atoms at rest. Vzz is the tensor's principal value of largest size. A coupling is the size of eQVzz/h, for the isotope's tabulated quadrupole moment Q (Stone, IAEA, INDC(NDS)-0833, 2021). A site's number counts its element's sites in the structure's order.", "Spin–orbit coupling is left out, which can move the gradients at and beside Au and Sb. In our tests it moved some heavy elements' by next to nothing, and Bi's in Bi₂Se₃ by over half."], "caution": "Some of these results are doubtful; see the notes after them.", "structure": {"cell": {"a": 7.325, "b": 12.71, "c": 13.141}, "sites": [["Cs", "8i", 0, 0, 0.3589], ["Au", "4a", 0, 0, 0], ["Au", "8e", 0.25, 0.25, 0], ["Sb", "16m", 0, 0.1709, 0.1272]], "relaxed_in": "r²SCAN+rVV10", "starting_structure": "a calculated one from the Open Quantum Materials Database"}, "values": {"sites": {"Cs": {"Vzz_1e21_V_per_m2": -5.87, "asymmetry": 0.75, "isotope": "133Cs", "quadrupole_coupling_size_MHz": 0.487, "highest_NQR_line_MHz": 0.098}, "Au1": {"Vzz_1e21_V_per_m2": 29.0, "asymmetry": 0.6, "Vzz_axis": "along a", "isotope": "197Au", "quadrupole_coupling_size_MHz": 384, "highest_NQR_line_MHz": 203}, "Au2": {"Vzz_1e21_V_per_m2": 37.1, "asymmetry": 0.17, "Vzz_axis": "at 89° to its shortest bond (to Sb)", "isotope": "197Au", "quadrupole_coupling_size_MHz": 490, "highest_NQR_line_MHz": 246}, "Sb": {"Vzz_1e21_V_per_m2": 14.0, "asymmetry": 0.33, "isotope": "121Sb", "quadrupole_coupling_size_MHz": 184, "highest_NQR_line_MHz": 53.9}}}, "ground_state": {"method": "r²SCAN+rVV10", "program": "dft", "energy_above_hull_meV_per_atom": 34, "magnetic_order": "none"}, "notes_on_the_results": {"notes": ["By Löwdin's projections in the DFT code, Au1's d orbitals hold 9.63 electrons, and dxy + dx²−y² − (dxz + dyz)/2 − dz² is −0.17, with z along the axis of Vzz; Au2's d orbitals hold 9.59 electrons, and dxy + dx²−y² − (dxz + dyz)/2 − dz² is −0.21, with z along the axis of Vzz. These counts move charge from anions to cations, so they compare only between sites with like neighbours, and to about 0.03 electron. A positive imbalance makes Vzz more positive, but uneven p orbitals, which aren't counted, often outweigh it.", "The gradient at Au1 and Au2 is less sure than the known error says. Those of linear gold(I) were 11 to 38% too small, and those of square-planar gold(III) up to 1.9 mm/s off, most of all where the measured one is near zero.", "At Cs and Sb, a coarser mesh of k-points may change the gradient by up to a quarter, or by 0.04 × 10²¹ V/m² where it is small."]}, "run_times": {"this_property": ["r²SCAN+rVV10 single point with electric field gradients (9 atoms, 11×11×11 k-mesh): 65 s on 4 vCPUs (Intel Xeon).", "r²SCAN+rVV10 single point with electric field gradients on a coarser k-mesh as a check (9 atoms, 640 k-points): 2.1 min on 4 vCPUs (Intel Xeon).", "r²SCAN+rVV10 single point (9 atoms, 7×7×7 k-mesh): 20 s on 16 vCPUs (Intel Xeon).", "Together these used 18 vCPU-minutes."]}}